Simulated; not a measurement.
{"formula": "HfZrO4", "space_group": "I4_1md", "property": "relaxed structure and formation energy", "method": {"name": "r²SCAN", "program": "dft", "known_error": "On oxides and halides in our tests, it missed measured formation enthalpies by 0.07 eV per atom and volumes by 1% on average. Its competing phases and elements may have used one too. Put on one zero, their energies agreed within 0.13 meV per atom in nine of ten, but about one magnetic run in fifty ended in another state."}, "notes": ["A learned potential took the relaxation's first steps, and DFT finished it. No distortion of lower symmetry was looked for, except any that an order of spins or orbitals brings, so the crystal may be unstable against one.", "The values with spin–orbit coupling rest on a further run, with no atom moved. All the others leave it out.", "The hull is built from a list of measured and predicted phases of these elements, in the same method. Most of those were relaxed by a learned potential and then loosely by DFT, which in a few left the potential's cell as it was.", "In our tests the cohesive energies of 22 transition metals missed by 0.4 eV per atom on average, and a compound carries its elements' errors in proportion.", "A label such as O1 counts that element's sites, in the structure's order.", "The formation energy is relative to hcp Hf, ω-Zr (lower in r²SCAN than its usual form) and O₂ molecules.", "The relaxed crystal is itself among the listed phases, one from the Materials Project.", "The gap in r²SCAN is typically 20 to 30% too narrow, by our tests."], "values": {"formation_energy_eV_per_atom": -3.734, "energy_above_hull_meV_per_atom": 37, "cohesive_energy_eV_per_atom": 7.64, "band_gap_eV": 4.82, "gap_is_direct": false, "least_direct_gap_eV": 4.9, "density_g_per_cm3": 8.25, "volume_Å3_per_atom": 11.2, "magnetic_order": "none", "formation_energy_with_spin_orbit_eV_per_atom": -3.732, "band_gap_with_spin_orbit_eV": 4.82, "least_direct_gap_with_spin_orbit_eV": 4.89, "dimensions_of_bonding": 3, "is_polar": true, "nearest_neighbours_Å": {"Hf–O": 2.06, "Zr–O": 2.07}, "neighbours": {"Hf": "8 O (4 at 2.06 and 4 at 2.38 to 2.40 Å) [distorted HfO₈ cube]", "Zr": "8 O (4 at 2.07 and 4 at 2.38 to 2.41 Å) [distorted ZrO₈ cube]", "O1": "2 Zr at 2.07 Å (120° apart) and 2 Hf at 2.39 Å", "O2": "4 Zr (2 at 2.07 and 2 at 2.38 Å, the nearest two 120° apart)", "O3": "2 Hf at 2.06 Å (121° apart) and 2 Zr at 2.40 Å", "O4": "4 Hf (2 at 2.06 and 2 at 2.40 Å, the nearest two 121° apart)", "O5": "2 Hf at 2.06 and 2.38 Å and 2 Zr at 2.07 and 2.41 Å"}, "shortest_distances_of_other_pairs_Å": {"Zr–Zr": 3.59, "Hf–Hf": 3.59, "Hf–Zr": 3.59}, "lowest_mixture_of_other_formulas": [{"formula": "HfO2", "space_group": "P2_1/c", "share_of_atoms": 0.5, "formation_energy_eV_per_atom": -3.802, "structure_is_from": "the Materials Project"}, {"formula": "ZrO2", "space_group": "P2_1/c", "share_of_atoms": 0.5, "formation_energy_eV_per_atom": -3.742, "structure_is_from": "the Materials Project"}], "energy_above_that_mixture_meV_per_atom": 37}, "structure": {"cell": {"a": 7.178, "c": 10.43}, "sites": [["Hf", "8b", 0, 0.2498, 0], ["Zr", "8b", 0, 0.2502, 0.501], ["O", "4a", 0, 0, 0.1514], ["O", "4a", 0, 0, 0.4016], ["O", "4a", 0, 0, 0.6531], ["O", "4a", 0, 0, 0.9029], ["O", "16c", 0.2482, 0.2489, 0.8488]], "relaxed_in": "r²SCAN", "before_relaxation": {"source": "a calculated one from the Alexandria database", "space_group": "I4_1md", "cell": {"a": 7.235, "c": 10.53}, "sites": [["Hf", "8b", 0, 0.2493, 0], ["Zr", "8b", 0, 0.2506, 0.5017], ["O", "4a", 0, 0, 0.1513], ["O", "4a", 0, 0, 0.4019], ["O", "4a", 0, 0, 0.6553], ["O", "4a", 0, 0, 0.9048], ["O", "16c", 0.2467, 0.2475, 0.8485]]}}, "notes_on_the_results": {"notes": ["Through its 8 O, Hf shares edges with 6 Hf and 6 Zr. Through its 8 O, Zr shares edges with 6 Hf and 6 Zr.", "Another structure of this formula, one from the Materials Project in space group I4_1/a, is level with the crystal, and has nearly the same volume.", "No moments survive from a start with parallel spins.", "The band gap is indirect, from the zone-boundary point k = (0, 0, 1) to Γ. The least direct gap lies at Γ. Here k is in the reciprocal axes of the conventional cell."]}, "run_times": {"relaxation_and_ground_state": ["The learned potential PET-MAD, first guess at the structure, which DFT may not use (24 atoms): 13 s on 4 vCPUs (AMD EPYC).", "r²SCAN single point, 3 runs (24 atoms): from 12 s (3×3×3 k-mesh) to 39 s (75 k-points, spin-polarised) on 4 vCPUs (AMD EPYC), summing to 82 s.", "r²SCAN relaxation (24 atoms, 75 k-points, 5 steps): 12 s on 16 vCPUs (AMD EPYC).", "r²SCAN single point with band energies, 2 runs (24 atoms, 75 k-points): 14 s (bands at 42 k-points) and 14 s (bands at 25 k-points) on 16 vCPUs (AMD EPYC).", "r²SCAN single point with band energies (24 atoms, 75 k-points, bands at 17 k-points): 29 s on 4 vCPUs (AMD EPYC).", "r²SCAN+SOC single point with band energies (24 atoms, 3×3×3 k-mesh, bands at 10 k-points): 26 s on 16 vCPUs (AMD EPYC).", "Together these used 26 vCPU-minutes."]}}